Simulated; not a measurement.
{"property": "formation energy and charge levels of a defect in a 2D semiconductor or insulator", "host": "monolayer GaTe (GaSe type)", "formula": "GaTe", "defect": "Sn on a site of Ga beside a vacancy on a site of Te", "symbol": "Sn_Ga–v_Te", "series": ["Atoms on a site of Ga, beside a vacancy on a site of Te, in monolayer GaTe, with what is put in changing", "Monolayers with Sn on the site of a cation beside a vacancy on the site of an anion, with the host changing"], "method": "Plane-wave PAW DFT in our DFT code, on a free-standing monolayer that repeats only in its plane, with no symmetry and no vibrations. r²SCAN+rVV10 made 77 rough relaxations in a cell of 36 sites at one k-point, from different sites, remade bonds, random moves and net spins, and from the lowest neutral shapes among 120 relaxations in a learned potential. The search had no starts from the learned potential PET-MAD. In 3,051 other cases its starts gave a neutral form over 0.1 eV (4% of a typical gap) below the other first starts' in 1.0%, and such a form of another defect in 2.4%. That test covered only neutral states. r²SCAN+rVV10 relaxed the lowest few at each charge in the main cell of 144 sites at Γ, and HSE06, which has no dispersion here, relaxed the lowest few of those, and each charge's shape at the next. r²SCAN+rVV10 also tried HSE06's lowest. rev-vdW-DF2 relaxed only r²SCAN+rVV10's lowest, or failing that HSE06's. Each of these three functionals has its own lattice, which is held. Forces were brought under 0.025 eV/Å. The charges from −2 to +2 were tried. The screened hybrid is a single point on HSE06's structure. It is r²SCAN with a share of exact exchange that follows the sheet's calculated screening, from 11% at short range to 100% at long range. Spin–orbit coupling is only in the values that name it, which are single points with any moment along the normal. Each listed charge's lowest state in the main cell was tested by our DFT code's search for lower electronic states. A charged cell is corrected to a lone defect by our own form of the dielectric-slab correction (after Komsa and others, Phys. Rev. X 4, 031044), with r²SCAN+rVV10's static polarisabilities and the far atoms' potentials.", "lab_check_and_known_error": "This kind missed its lab check for levels, sites and ionisation energies, and passed it for the type of doping. The levels were measured by tunnelling in Mo and W dichalcogenides on substrates, while these sheets are free, and are themselves uncertain by 0.1 to 0.35 eV. With spin–orbit shifts added, HSE06's one-electron levels missed 21 measured depths by 0.30 eV on average (14% of the gap, against a mark of 10%), mostly by being shallower, and ordered 87% of clearly different pairs rightly. Its charge transition levels missed 12 by 0.29 eV (15%), the screened hybrid's by 0.27 (14%), and both ordered only 55% rightly. HSE06 had the measured type of doping in 24 of 26 cases, and the site, shape or spin in 10 of 14, some of them measured on thicker crystals, and two hosts' ionisation energies missed by 3% on average. Before doubtful measurements were set aside those were 25 of 29, 10 of 15 and, for three hosts, 6%. No formation energy was checked against a measurement. In r²SCAN+rVV10, and mostly in Mo and W dichalcogenides, a cell about twice as large moved formation energies and levels by 0.02 eV on average (under 1% of the mean energy or gap), though a shallow carrier's can move by 0.2. In that functional VASP repeated 49 formation energies to 0.02 eV on average (0.7% of their mean size), and 99 levels to under 0.01 eV (0.3% of the gap). In 59 cases from across this kind, a search with three times the starts found an HSE06 state that was over 0.1 eV lower (4% of a typical gap) at 10 of 195 charges, by up to 0.85 eV, though at none in a Mo or W dichalcogenide.", "definitions": "A defect counts as named while its guests stay near their sites and no other atom leaves its own by most of a bond. Other defects of the same atoms, such as swaps, weren't searched in full. Charge transition levels are thermodynamic, between the lowest shapes and spins found at each charge, and include the weakly screened energy of charging a sheet in vacuum. Of the band gaps, only the screened hybrid's and G₀W₀'s have that energy too, so a level just beyond another method's edge (a negative depth) can be inside a free sheet's gap. The screened hybrid's depths can be a few tenths of an eV too large, as its gap is mostly wider than G₀W₀'s and lacks spin–orbit coupling. A substrate or a dielectric would narrow the gap, and make donors and acceptors shallower. A carrier spreads over the cell if its mean weight on the outer half of the atoms is over 60% of that on all. A charge that is only such a carrier isn't counted, and a method that doesn't hold a charge has no value for its levels. A defect that is positive at mid-gap acts as a donor, and one that is negative as an acceptor, while a neutral one may still be a deep trap. There two charges are given where a level lies within 0.1 eV, and a neutral defect's spread carrier counts as given up. The screening length is 2π times the in-plane polarisability. One-electron levels are Kohn–Sham eigenvalues above that method's valence band, aligned by the far atoms with no charge correction. They're among the ten bands on either side of the last filled one, less those that spread over the cell. Without spin or spin–orbit coupling each holds two electrons. HSE06's solid reservoirs have r²SCAN+rVV10's cells, which are scaled to its own minimum unless they hold layers, chains or molecules. In a limit that is rich in one of the host's elements, the monolayer sets the other's, and no further compound is considered. A method in which the monolayer is unstable against its elements has no such limits. Heights count from the bent sheet, and nearest atoms are in Å from the defect's middle, with z along the normal. Moments are Hirshfeld's. A small v is a vacancy.", "notes": ["At the charge +2, r²SCAN+rVV10 didn't hold a further hole at the defect.", "In the screened hybrid the charge -2 is stable over less than 0.15 eV, which is within the method's error."], "host_values": {"lattice_constants_Å": {"HSE06": [4.091], "r²SCAN+rVV10": [4.064], "rev-vdW-DF2": [4.107]}, "bonds_in_HSE06_Å": {"Ga–Ga": [2.45], "Ga–Te": [2.67]}, "band_gap_eV": {"HSE06": 2.17, "screened hybrid": 2.83, "r²SCAN+rVV10": 1.85, "rev-vdW-DF2": 1.45, "r²SCAN+rVV10 with spin–orbit coupling": 1.71, "G₀W₀ from r²SCAN, on HSE06's structure": 2.87}, "valence_band_from_the_vacuum_eV": {"HSE06": -5.73, "screened hybrid": -6.09, "r²SCAN+rVV10": -5.54, "rev-vdW-DF2": -5.5, "r²SCAN+rVV10 with spin–orbit coupling": -5.41}, "static_screening_length_in_r²SCAN+rVV10_Å": 44.5, "carriers_trapped_by_the_perfect_sheet": {"about": "In the same cells and methods, the sheet with no defect was searched for a pair of holes or of electrons that traps itself, from joined atoms and broken bonds, and in HSE06 for a single carrier, from a few distortions. A positive depth means that they are lower trapped than in the band, and a negative one that the state is metastable. No barrier to trapping was calculated, and none of this was checked against a measurement.", "states": [{"carriers": "a hole", "structure_in_HSE06": "No bond is made or broken. The largest moment is 0.07 μB, on Te.", "transition": "(+1/0)", "above_the_valence_band_eV": {"HSE06": -0.29, "screened hybrid": 0.07}}]}, "formation_energy_eV_per_formula_unit": {"HSE06": -0.93, "r²SCAN+rVV10": -0.72, "rev-vdW-DF2": -0.58}}, "formation_energy_when_neutral_eV": {"from α-Sn, solid Ga (Cmce) and solid Te (P3_121)": {"HSE06": 2.89, "r²SCAN+rVV10": 2.63, "rev-vdW-DF2": 2.23}, "on the two limits": "They are lower bounds, since a guest's own compounds with the host's elements may form first, which can raise them by several eV.", "Ga-rich, with Sn from α-Sn": {"HSE06": 1.96, "r²SCAN+rVV10": 1.91, "rev-vdW-DF2": 1.66}, "Te-rich, with Sn from α-Sn": {"HSE06": 1.96, "r²SCAN+rVV10": 1.91, "rev-vdW-DF2": 1.66}}, "energy_to_part_it_into_its_two_neutral_defects_eV": {"HSE06": 1.29, "r²SCAN+rVV10": 1.36, "rev-vdW-DF2": 1.0}, "charge_with_the_Fermi_level_at_mid_gap": {"HSE06": "0", "screened hybrid": "0", "r²SCAN+rVV10": "0", "rev-vdW-DF2": "0"}, "charges_stable_within_the_gap": {"HSE06": [1, 0, -1], "screened hybrid": [1, 0, -1, -2]}, "charge_transition_levels": [{"transition": "(+1/0)", "from_the_vacuum_eV": {"HSE06": -4.87, "screened hybrid": -4.98, "r²SCAN+rVV10": -5.0, "rev-vdW-DF2": -4.99, "r²SCAN+rVV10 with spin–orbit coupling": -5.0}, "above_the_valence_band_eV": {"HSE06": 0.86, "screened hybrid": 1.11, "r²SCAN+rVV10": 0.54, "rev-vdW-DF2": 0.51, "r²SCAN+rVV10 with spin–orbit coupling": 0.41}, "below_the_conduction_band_eV": {"HSE06": 1.31, "screened hybrid": 1.73, "r²SCAN+rVV10": 1.31, "rev-vdW-DF2": 0.94, "r²SCAN+rVV10 with spin–orbit coupling": 1.3}}, {"transition": "(0/-1)", "from_the_vacuum_eV": {"HSE06": -4.43, "screened hybrid": -4.46, "r²SCAN+rVV10": -4.4, "rev-vdW-DF2": -4.49, "r²SCAN+rVV10 with spin–orbit coupling": -4.39}, "above_the_valence_band_eV": {"HSE06": 1.3, "screened hybrid": 1.63, "r²SCAN+rVV10": 1.14, "rev-vdW-DF2": 1.01, "r²SCAN+rVV10 with spin–orbit coupling": 1.02}, "below_the_conduction_band_eV": {"HSE06": 0.87, "screened hybrid": 1.2, "r²SCAN+rVV10": 0.71, "rev-vdW-DF2": 0.44, "r²SCAN+rVV10 with spin–orbit coupling": 0.69}}, {"transition": "(-1/-2)", "from_the_vacuum_eV": {"HSE06": -3.19, "screened hybrid": -3.26, "r²SCAN+rVV10": -3.16, "rev-vdW-DF2": -3.36, "r²SCAN+rVV10 with spin–orbit coupling": -3.16}, "above_the_valence_band_eV": {"HSE06": 2.54, "screened hybrid": 2.83, "r²SCAN+rVV10": 2.37, "rev-vdW-DF2": 2.14, "r²SCAN+rVV10 with spin–orbit coupling": 2.25}, "below_the_conduction_band_eV": {"HSE06": -0.37, "screened hybrid": 0.0, "r²SCAN+rVV10": -0.53, "rev-vdW-DF2": -0.69, "r²SCAN+rVV10 with spin–orbit coupling": -0.54}}], "agreement_of_the_methods": "HSE06, r²SCAN+rVV10 and rev-vdW-DF2 agree on the sign of the formation energy from the elements, and span 0.66 eV, or 23% of the largest. HSE06, screened hybrid, r²SCAN+rVV10 and rev-vdW-DF2 agree on its charge at mid-gap. From the vacuum, the 4 functionals' (+1/0) levels span 0.13 eV, or 6% of HSE06's gap. From the vacuum, the 4 functionals' (0/-1) levels span 0.09 eV, or 4% of HSE06's gap. From the vacuum, the 4 functionals' (-1/-2) levels span 0.20 eV, or 9% of HSE06's gap.", "states": [{"charge": 1, "method": "HSE06", "net_spin_μB": 0, "structure": "One Sn lies 0.13 Å outwards and 0.67 Å sideways from a site of Ga, with 1 Ga at 2.67 Å and 2 Te at 2.90 Å. A site of Te is empty, and around it Ga–Ga is 4.50 Å, against 4.09 Å in the perfect sheet. The two sites are 2.68 Å apart.", "Bader_charges_e": ["Sn +0.33"], "one_electron_levels_in_the_gap_eV": {"HSE06": ["1.73: empty, 54% on Ga, 37% on Te, 9% on Sn", "1.77: empty, 54% on Ga, 35% on Te, 11% on Sn"], "r²SCAN+rVV10 with spin–orbit coupling": ["1.13 (×2): empty", "1.26 (×2): empty"]}, "charge_correction_eV": 0.65, "nearest_atoms": ["Sn 0.01 -0.85 1.27", "Ga -0.01 -1.56 -1.30", "Te -2.01 -2.60 2.41", "Te 2.01 -2.61 2.42", "Ga 2.23 2.07 1.01", "Ga -2.26 2.09 1.00", "Te 2.00 4.29 2.41", "Te -2.02 4.30 2.42", "Ga -2.02 -5.00 1.18", "Ga 2.01 -5.01 1.18", "Te 4.05 0.83 2.43", "Te -4.06 0.84 2.43", "Ga -4.11 -1.54 1.17", "Ga 4.11 -1.54 1.18"]}, {"charge": 0, "method": "HSE06", "net_spin_μB": 1, "structure": "One Sn lies 1.05 Å sideways from a site of Ga, with 3 Ga at 2.66 and 2.99 (×2) Å and 2 Te at 3.05 Å. A site of Te is empty, and around it Ga–Ga is 4.02 Å, against 4.09 Å in the perfect sheet. The two sites are 2.67 Å apart.", "largest_moments_μB": ["Ga 0.15", "Ga 0.15", "Sn 0.14", "Te 0.07", "Te 0.07", "Ga 0.05", "Ga 0.05"], "Bader_charges_e": ["Sn +0.29"], "one_electron_levels_in_the_gap_eV": {"HSE06": ["0.71: up, filled, 45% on Ga, 43% on Te, 12% on Sn", "1.72: up, empty, 42% on Te, 41% on Ga, 17% on Sn", "0.00: down, filled, 60% on Te, 35% on Ga, 5% on Sn", "1.33: down, empty, 47% on Ga, 39% on Te, 13% on Sn", "1.88: down, empty, 43% on Te, 42% on Ga, 15% on Sn"], "r²SCAN+rVV10 with spin–orbit coupling": ["0.51: filled", "0.90: empty", "1.32: empty", "1.45: empty"]}, "nearest_atoms": ["Sn 0.00 -0.66 1.17", "Te 1.95 -2.66 2.39", "Te -1.95 -2.66 2.39", "Ga 0.00 -1.53 -1.35", "Ga -2.01 1.56 1.04", "Ga 2.01 1.55 1.03", "Te 1.98 3.96 2.32", "Te -1.98 3.96 2.32", "Ga 2.00 -5.10 1.23", "Ga -2.00 -5.11 1.23", "Te 4.10 0.66 2.41", "Te -4.10 0.66 2.41", "Ga -2.01 1.79 -1.44", "Ga 2.02 1.79 -1.44", "Ga -4.12 -1.71 1.19", "Ga 4.12 -1.71 1.20"], "next_states_found": [{"higher_by_eV": {"HSE06": 0.2}, "net_spin_μB": 1, "structure": "One Sn lies 0.15 Å outwards and 0.53 Å sideways from a site of Ga, with 1 Ga at 2.70 Å and 2 Te at 2.89 Å. A site of Te is empty, and around it Ga–Ga is 3.10 Å, against 4.09 Å in the perfect sheet. The two sites are 2.67 Å apart."}]}, {"charge": -1, "method": "HSE06", "net_spin_μB": 0, "structure": "One Sn lies 0.05 Å outwards and 1.30 Å sideways from a site of Ga, with 3 Ga at 2.67 and 2.76 (×2) Å and 2 Te at 3.25 Å. A site of Te is empty, and around it Ga–Ga is 4.04 Å, against 4.09 Å in the perfect sheet. The two sites are 2.67 Å apart. The sheet bends by 0.1 Å across the cell.", "Bader_charges_e": ["Sn +0.27"], "one_electron_levels_in_the_gap_eV": {"HSE06": ["0.02 (×2): filled, 63% on Te, 36% on Ga", "0.09: filled, 62% on Te, 33% on Ga, 5% on Sn", "0.73: filled, 46% on Te, 42% on Ga, 12% on Sn", "1.89: empty, 41% on Te, 37% on Ga, 22% on Sn"], "r²SCAN+rVV10 with spin–orbit coupling": ["0.01 (×2): filled", "0.07 (×2): filled", "0.61 (×2): filled", "1.49 (×2): empty"]}, "charge_correction_eV": 0.66, "nearest_atoms": ["Sn 0.00 0.08 1.22", "Ga 0.00 -0.94 -1.24", "Te 1.98 -2.19 2.47", "Te -1.98 -2.19 2.47", "Ga -2.02 1.95 1.08", "Ga 2.02 1.95 1.08", "Te -1.99 4.42 2.31", "Te 1.99 4.42 2.31", "Ga 2.01 -4.59 1.32", "Ga -2.01 -4.59 1.32", "Ga -2.06 2.31 -1.39", "Ga 2.06 2.32 -1.39", "Ga 4.11 -1.23 1.25", "Ga -4.11 -1.23 1.26"], "next_states_found": [{"higher_by_eV": {"HSE06": 0.14}, "net_spin_μB": 0, "structure": "One Sn lies 0.22 Å outwards and 0.47 Å sideways from a site of Ga, with 1 Ga at 2.72 Å and 2 Te at 2.90 Å. A site of Te is empty, and around it Ga–Ga is 2.65 Å, against 4.09 Å in the perfect sheet. The two sites are 2.67 Å apart. Of the host's atoms, these have drawn together: Ga–Ga from 4.09 to 2.65 Å."}]}, {"charge": -2, "method": "HSE06", "net_spin_μB": 1, "structure": "One Sn lies 0.93 Å inwards and 0.92 Å sideways from a site of Te, with 3 Ga at 2.72 Å. A site of Ga is empty, and around it Ga–Te is 4.37 Å, against 4.39 Å in the perfect sheet and Te–Te is 4.16 Å, against 4.09 Å in the perfect sheet. The two sites are 2.67 Å apart. The sheet bends by 0.2 Å across the cell.", "largest_moments_μB": ["Sn 0.34", "Te 0.08", "Te 0.08", "Ga 0.08", "Ga 0.08"], "Bader_charges_e": ["Sn +0.21"], "one_electron_levels_in_the_gap_eV": {"HSE06": ["0.03: up, filled, 63% on Te, 34% on Ga", "0.14: up, filled, 64% on Te, 35% on Ga", "0.23: up, filled, 61% on Te, 32% on Ga, 7% on Sn", "0.72: up, filled, 49% on Te, 39% on Ga, 12% on Sn", "1.33: up, filled, 39% on Te, 35% on Ga, 26% on Sn", "0.07: down, filled, 62% on Te, 35% on Ga", "0.16: down, filled, 65% on Te, 34% on Ga", "0.28: down, filled, 60% on Te, 32% on Ga, 8% on Sn", "0.86: down, filled, 48% on Te, 40% on Ga, 12% on Sn", "2.00: down, empty, 40% on Te, 38% on Ga, 23% on Sn"], "r²SCAN+rVV10 with spin–orbit coupling": ["0.04 (×2): filled", "0.10 (×2): filled", "0.20: filled", "0.24: filled", "0.65: filled", "0.76: filled", "1.18: filled", "1.62: empty"]}, "charge_correction_eV": 2.63, "nearest_atoms": ["Sn 0.00 0.18 1.56", "Ga 0.00 -0.89 -0.94", "Ga -1.97 1.99 1.11", "Ga 1.97 1.99 1.11", "Te 2.08 -2.36 2.61", "Te -2.08 -2.36 2.62", "Te -2.00 4.45 2.34", "Te 2.00 4.45 2.34", "Ga 2.05 -4.67 1.41", "Ga -2.05 -4.67 1.41", "Ga 4.08 -1.29 1.33", "Ga -4.08 -1.29 1.33", "Te -1.95 -2.33 -2.23", "Te 1.95 -2.33 -2.23", "Te -4.14 1.12 2.46", "Te 4.14 1.12 2.46"], "next_states_found": [{"higher_by_eV": {"HSE06": 0.38}, "net_spin_μB": 1, "structure": "One Sn lies 0.52 Å outwards and 0.85 Å sideways from a site of Ga, with 3 Ga at 2.79 and 3.03 (×2) Å and 2 Te at 3.09 Å. A site of Te is empty, and around it Ga–Ga is 2.96 Å, against 4.09 Å in the perfect sheet. The two sites are 2.68 Å apart."}]}], "lowest_neutral_shapes_of_the_search": [{"method": "r²SCAN+rVV10, roughly, in the small cell", "above_the_lowest_eV": 0.0, "net_spin_μB": 1, "structure": "One Sn lies 0.24 Å outwards and 0.67 Å sideways from a site of Ga, with 1 Ga at 2.69 Å and 2 Te at 2.94 Å. A site of Te is empty, and around it Ga–Ga is 3.33 Å, against 4.06 Å in the perfect sheet. The two sites are 2.67 Å apart."}, {"method": "r²SCAN+rVV10, roughly, in the small cell", "above_the_lowest_eV": 1.02, "net_spin_μB": 1, "structure": "One Sn lies 0.55 Å inwards and 1.34 Å sideways from a site of Ga, with 1 Ga at 2.60 Å and 2 Te at 2.88 Å. A site of Te is empty, and around it Ga–Ga is 3.68 Å, against 4.06 Å in the perfect sheet. The two sites are 2.67 Å apart."}], "run_times": ["r²SCAN+rVV10 single point in our DFT code (36 atoms): 15 s on 4 vCPUs (AMD EPYC).", "r²SCAN+rVV10 rough relaxations of the search, up to eight in turn, in our DFT code, 16 runs (35 atoms): 105 to 1,601 s each on 4 vCPUs (AMD EPYC 9755).", "relaxations with a learned potential, and not DFT (35 atoms): 3 s on one shared H100.", "r²SCAN+rVV10 single point in our DFT code, 6 runs (143 to 144 atoms): 76 to 529 s each on 16 vCPUs (AMD EPYC, AMD EPYC 9755).", "r²SCAN+rVV10 relaxation in our DFT code, in which at least one calculation stopped for want of memory, 3 runs (143 atoms): 581 to 722 s each on 16 vCPUs (AMD EPYC 9755).", "r²SCAN+rVV10 relaxation in our DFT code, 3 runs (143 atoms): 21 to 24 s each on one H100.", "r²SCAN+rVV10 relaxation in our DFT code, 8 runs (143 atoms): 174 to 644 s each on 16 vCPUs (AMD EPYC 9755).", "HSE06 single point in our DFT code (144 atoms): 19 s on one H200.", "HSE06 relaxation in our DFT code, 16 runs (143 atoms): 16 to 48 s each on one H100.", "HSE06 search for a lower electronic state in our DFT code, 4 runs (143 atoms): 48 to 59 s each on one H100.", "r²SCAN+rVV10 search for a lower electronic state in our DFT code, 4 runs (143 atoms): 680 to 1,008 s each on 16 vCPUs (AMD EPYC 9755).", "screened hybrid single point in our DFT code (144 atoms): 62 s on one H200.", "screened hybrid single point with a search for a lower electronic state in our DFT code, 4 runs (143 atoms): 69 to 175 s each on one H100.", "rev-vdW-DF2 single point in our DFT code (144 atoms): 58 s on 16 vCPUs (AMD EPYC).", "rev-vdW-DF2 relaxation with a search for a lower electronic state in our DFT code, 4 runs (143 atoms): 225 to 576 s each on 16 vCPUs (AMD EPYC 9755, Intel Xeon 6975P-C).", "r²SCAN+rVV10 spin–orbit single point in our DFT code (144 atoms): 23 s on one H200.", "r²SCAN+rVV10 spin–orbit single point with a search for a lower electronic state in our DFT code, 4 runs (143 atoms): 18 to 54 s each on one H100."]}